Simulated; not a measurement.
{"formula": "La2CdB10O19", "space_group": "C2", "property": "spin–orbit splittings at the band edges", "method": {"name": "r²SCAN with spin–orbit coupling", "program": "dft", "known_error": "In our tests on 11 semiconductors with no atom heavier than tellurium, r²SCAN's split-off energies were typically 5% under the measured ones (in Carrier and Wei, arXiv:cond-mat/0403409), while its gaps are usually too narrow, and its spin splittings have had only one test against measurement (Sakano et al., arXiv:1205.3005)."}, "notes": ["The bands, and so the gap, were made self-consistent with spin–orbit coupling, with no atom moved.", "Coordinates of k are in the reciprocal axes of the conventional cell.", "The remaining notes are on the crystal's structure and ground state.", "The gap in r²SCAN is typically 20 to 30% too narrow, by our tests."], "structure": {"cell": {"a": 11.077, "b": 6.566, "c": 9.066, "beta": 91.43}, "sites": [["La", "4c", 0.1637, 0, 0.6387], ["Cd", "2a", 0, 0.1902, 0], ["B", "4c", 0.0367, 0.6764, 0.3354], ["B", "4c", 0.0653, 0.3081, 0.3721], ["B", "4c", 0.1169, 0.4386, 0.7717], ["B", "4c", 0.1707, 0.9885, 0.288], ["B", "4c", 0.2337, 0.9784, 0.0237], ["O", "2b", 0, 0.2353, 0.5], ["O", "4c", 0.0187, 0.2894, 0.755], ["O", "4c", 0.0687, 0.8768, 0.3609], ["O", "4c", 0.0748, 0.6445, 0.7238], ["O", "4c", 0.1088, 0.5224, 0.3853], ["O", "4c", 0.1451, 0.0042, 0.1294], ["O", "4c", 0.1488, 0.4426, 0.9292], ["O", "4c", 0.1755, 0.188, 0.3606], ["O", "4c", 0.1991, 0.9965, 0.8825], ["O", "4c", 0.219, 0.3758, 0.6829]], "relaxed_in": "r²SCAN", "starting_structure": "a guess, made by putting other elements into another crystal's structure, and relaxing or resizing it with learned potentials"}, "values": {"r²SCAN_gap_without_the_coupling_eV": 5.36, "r²SCAN_gap_with_the_coupling_eV": 5.34, "valence_top_at": "zone-boundary point k = (1, 0, 0)", "conduction_bottom_at": "near k = (0.02, 0.01, 0.04)", "valence_spin_splitting_meV": 0, "valence_spin_splitting_coefficient_α_eV_Å": "under 0.05", "conduction_spin_splitting_meV": 5, "conduction_spin_splitting_coefficient_α_eV_Å": 0.07}, "ground_state": {"method": "r²SCAN", "program": "dft", "energy_above_hull_meV_per_atom": 0, "magnetic_order": "none"}, "notes_on_the_results": {"notes": ["Without the coupling, neither edge is a threefold level that lies clear of the other bands, so no split-off energy is given.", "Spins at the valence edge: the band's two branches lie within 1 meV of each other. Near the zone-boundary point k = (1, 0, 0) they have no splitting that is linear in k, or one with a coefficient under 0.05 eV Å. The fit gives about 0.030, which is too small to be resolved here.", "Spins at the conduction edge: the band's two branches lie 4.6 meV apart. The edge lies 0.032 Å⁻¹ from Γ, where time reversal makes them meet, and under 1 meV lower than the band there. Near Γ they part by 2αk, with a linear coefficient α of 0.07 eV Å along [1 0 3] and next to nothing across it. The spins keep mostly to one axis, roughly along [1 0 −3]. Their component along it makes up 91% of their squared length, with each direction of k weighted by its splitting squared. Rashba's pattern makes up 26% of the spins' squared length, with the same weights."]}, "run_times": {"this_property": ["r²SCAN+SOC single point with band energies (32 atoms, 36 k-points, with a search for the band edges over many further k-points): 50 s on 16 vCPUs (AMD EPYC)."]}}